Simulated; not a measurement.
{"formula": "VWMo3", "space_group": "Cmcm", "property": "optical response and colour of a metal", "method": {"name": "r²SCAN", "program": "dft", "known_error": "In our tests on 21 metals, its reflectance near 633 nm missed the measured one by 4 percentage points in the median, but by 19 to 28 in copper, TiN and AuAl₂, and in an earlier test by 38 in VN."}, "notes": ["The spectrum is that of independent particles, without local fields or spin–orbit coupling. The free electrons' damping isn't calculated, but taken as 0.1 eV. The transitions between bands are smeared by 0.1 eV, and their lifetimes, which would smooth peaks and dips, are left out.", "A reflectance is a flat surface's at normal incidence, and the colour is that of its mirror reflection in daylight. They and ε are means over polarisations. The film is free-standing and has that mean ε, and the sunlight is AM1.5G. The sphere is far smaller than the wavelength, and a value for a range is a mean over photon energy.", "The lowest plasmon is taken as the first energy at which ε₁ rises through zero with an ε₂ under 2, or under 5 if that zero is sharp. The strongest peak of energy loss can lie far higher. Over 8 eV ε₁ often grazes zero, so the plasmon can be many eV wide, and another zero could have counted. Its energy hasn't been tested against measurement."], "values": {"unscreened_plasma_energy_of_free_electrons_eV": 6.47, "least_unscreened_plasma_energy_over_polarisations_eV": 6.21, "polarisation_of_plasmon_and_onset": "none, as they are those of the mean ε", "lowest_plasmon_eV": 11.03, "interband_onset_eV": null, "reflectance_percent": {"450 nm": 59, "550 nm": 57, "633 nm": 60, "650 nm": 60}, "permittivity_at_633_nm": {"ε1": -0.75, "ε2": 28}, "interband_ε2": {"0.5 eV": 70, "0.75 eV": 30, "1 eV": 33, "1.25 eV": 36, "1.5 eV": 35, "2 eV": 27, "3 eV": 20, "5 eV": 19}, "plasmonic_quality_−ε1/ε2_at_633_nm": 0.03, "colour_CIELAB": {"L*": 81, "a*": 1, "b*": 0, "C*": 1}, "sunlight_absorbed_by_an_opaque_piece_percent": 35, "daylight_through_a_10_nm_film_percent": 15, "width_of_hyperbolic_range_eV": 0.0, "absorption_of_a_small_sphere_in_water_um2_per_um3": {"400 to 700 nm": 10, "700 to 1350 nm": 3.9}, "mean_interband_ε2_from_800_to_2500_nm": 36}, "structure": {"cell": {"a": 4.415, "b": 15.594, "c": 4.415}, "sites": [["V", "4c", 0, 0.2496, 0.25], ["W", "4c", 0, 0.0518, 0.25], ["Mo", "4c", 0, 0.448, 0.25], ["Mo", "4c", 0, 0.652, 0.25], ["Mo", "4c", 0, 0.8481, 0.25]], "relaxed_in": "r²SCAN", "starting_structure": "a calculated one from the Alexandria database"}, "ground_state": {"method": "r²SCAN", "program": "dft", "energy_above_hull_meV_per_atom": 7, "magnetic_order": "none"}, "notes_on_the_results": {"notes": ["The free electrons' plasma energy is 6.47 eV (6.6 along a, 6.2 along b and 6.6 along c). The mean ε₁ first rises through zero at 2.02 eV, but with an ε₂ of 28 that is too damped to count as a plasmon. The lowest zero that is sharp, or has little loss, is the plasmon at 11.03 eV.", "Up to 8 eV, the mean ε₂ of the transitions between bands has a local peak of 27 at 4.2 eV. It is already over 1 at 0.3 eV, the lowest energy that is looked at, so no onset is given. A clear window, in which it stays under 1 just above the plasmon, is looked for only where the plasmon lies under 5 eV.", "The absorption of a small sphere of it in water has no strong, clear peak between 0.5 and 5 eV, but rises to 23 μm² per μm³ by 5 eV. The sphere's plasmon needs ε₁ near −3.5 and a small ε₂.", "From 2.94 eV to 3.03 eV, ε₁ is negative for one polarisation and positive for another, and that is the widest of several such stretches. But to count as hyperbolic it has to be larger in size than ε₂ in both, and no such range is 0.05 eV wide. Within that stretch it comes nearest at 2.99 eV, where ε is −0.50 + 20i along a, 0.64 + 21i along b and −0.75 + 21i along c."]}, "run_times": {"this_property": ["r²SCAN single point with independent-particle optics (10 atoms, 400 k-points, 100-point k-mesh for the optics, 167 bands, k·p interpolation between the k-points): 2.5 min on 4 vCPUs (AMD EPYC)."]}}